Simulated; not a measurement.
{"formula": "Fr3CoH6", "space_group": "Fm-3m", "property": "refractive index and optical absorption", "method": {"name": "r²SCAN by independent particles, moved to HSE06's gap, without excitons, local fields, phonons or spin–orbit coupling", "program": "dft"}, "notes": ["The onsets share the error of HSE06's gap. In our tests on eight compounds of Cr, Fe, Co or Ni without moments, HSE06's gap was always wider than the measured one, by 0.5 to 2.3 eV, about as much as it lay above plain r²SCAN's.", "The remaining notes are on the crystal's structure and ground state.", "Nearly all the compounds of Fr from which the hull is built are copies of like elements' compounds, so a missing competing phase is likelier than usual.", "The gap in r²SCAN is typically 20 to 30% too narrow, by our tests."], "caution": "Some of these results are doubtful; see the notes after them.", "structure": {"cell": {"a": 9.121}, "sites": [["Fr", "4a", 0, 0, 0], ["Fr", "8c", 0.25, 0.25, 0.25], ["Co", "4b", 0.5, 0.5, 0.5], ["H", "24e", 0.3281, 0, 0]], "relaxed_in": "r²SCAN", "starting_structure": "a guess, made by putting other elements into another crystal's structure, with its cell estimated from like compounds, by learned potentials and a fit to DFT's volumes"}, "values": {"refractive_index_at_long_wavelengths": 1.88, "electronic_permittivity": 3.52, "refractive_index_at_589_nm": 1.92, "abbe_number": 29, "onset_of_direct_absorption_at_1_per_μm_eV": 4.33, "onset_above_band_gap_eV": 0.43, "onset_of_direct_absorption_at_10_per_μm_eV": 5.83, "direct_absorption_at_589_nm_per_μm": 0, "efficiency_of_an_ideal_solar_cell_0.5_μm_thick_by_direct_absorption_percent": 0.0}, "ground_state": {"method": "r²SCAN", "program": "dft", "energy_above_hull_meV_per_atom": 0, "magnetic_order": "none"}, "notes_on_the_results": {"notes": ["The shift to HSE06's gap, of 1.79 eV, is probably set by d or f levels. It would then be false for the other transitions, and this spectrum far from the real one.", "Every transition is moved up by 1.79 eV, which makes the least direct gap 3.94 eV, as in HSE06. The band gap in HSE06 is 3.90 eV, and without phonons nothing is absorbed between the two.", "The transition across r²SCAN's least direct gap, at Γ, is forbidden or nearly so: its Kane energy 2|p|²/m is under 0.01 eV. The first transition at that point whose mean Kane energy is 1 eV or more lies 1.90 eV higher.", "Direct absorption that is under 1 per μm, but can still matter in a thick piece, begins at the least direct gap of 3.94 eV.", "Up to 11 eV, the mean ε₂, smoothed by 0.1 eV, has peaks of 0.56 at 5.2 eV, 8.0 at 6.2 eV, 3.4 at 9.0 eV and 2.0 at 10.6 eV.", "Spin–orbit coupling, which is left out, narrows the least direct gap by 0.07 eV, and may move the onsets by as much.", "If this gap lies between the filled and the empty d levels of Co, HSE06 may overstate it, since in pyrite it sets such levels over 1 eV farther apart than GW does (Zhang and Jiang, 2021, Front. Chem. 9, 747972). The onsets would then be too high, and the index too low."], "on_the_method": {"known_error": "In our test on pyrite, in which so large a shift was set by d levels, this method put the edge of absorption over 1 eV too high."}}, "run_times": {"this_property": ["HSE06 single point with band energies (10 atoms, 4×4×4 k-mesh, bands at 2 k-points): 18 s on 16 vCPUs (Intel Xeon).", "r²SCAN single point with independent-particle optics, 2 runs (10 atoms, 5×5×5 k-mesh): 11 s (1 k-point for the optics, 22 empty bands) and 55 s (43 empty bands, k·p interpolation between the k-points) on 4 vCPUs (Intel Xeon).", "Together these used 9.2 vCPU-minutes."]}}